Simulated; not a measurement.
{"formula": "Rb4As2Se5", "space_group": "Cm", "property": "refractive index and optical absorption", "method": {"name": "r²SCAN+rVV10 by independent particles, moved to HSE06's gap, without excitons, local fields, phonons or spin–orbit coupling", "program": "dft", "known_error": "In our tests on 54 crystals with direct gaps over 1.2 eV, it missed the refractive index measured below the gap by 3% on average, while Abbe numbers were about a quarter too high, and absorption near the edge was often only half the measured."}, "notes": ["Local fields, which are strong in a molecule or a molecular ion, would lower the index most along its bonds, and can halve the birefringence.", "The onsets share the error of HSE06's gap. In our tests on 150 semiconductors to which it gave 1 to 4 eV, HSE06 missed the measured gap by 0.3 eV on average, and was up to about 1 eV too narrow in ionic ones.", "Coordinates of k are in the reciprocal axes of the conventional cell.", "The remaining notes are on the crystal's structure and ground state.", "The gap in r²SCAN+rVV10 is typically 20 to 30% too narrow, by our tests."], "caution": "Some of these results are doubtful; see the notes after them.", "structure": {"cell": {"a": 11.124, "b": 7.94, "c": 9.468, "beta": 106.3}, "sites": [["Rb", "2a", 0, 0, 0], ["Rb", "2a", 0.1314, 0, 0.5921], ["Rb", "2a", 0.3533, 0, 0.341], ["Rb", "2a", 0.6767, 0, 0.6265], ["As", "2a", 0.4524, 0, 0.8667], ["As", "2a", 0.7096, 0, 0.2527], ["Se", "2a", 0.6803, 0, 0.9861], ["Se", "4b", 0.0933, 0.2647, 0.2924], ["Se", "4b", 0.4284, 0.2285, 0.7001]], "relaxed_in": "r²SCAN+rVV10", "starting_structure": "a calculated one from the Alexandria database"}, "values": {"refractive_index_at_long_wavelengths": 2.08, "electronic_permittivity": 4.34, "refractive_index_at_589_nm": 2.24, "refractive_index_at_589_nm_by_polarisation": {"at 5° from a": 2.07, "nearly perpendicular to the ab plane": 2.29, "along b": 2.35}, "birefringence_at_long_wavelengths": 0.205, "birefringence_at_589_nm": 0.282, "abbe_number": null, "onset_of_direct_absorption_at_1_per_μm_eV": 2.64, "onset_above_band_gap_eV": 0.12, "onset_of_direct_absorption_at_10_per_μm_eV": 3.01, "direct_absorption_at_589_nm_per_μm": 0, "efficiency_of_an_ideal_solar_cell_0.5_μm_thick_by_direct_absorption_percent": 9.2}, "ground_state": {"method": "r²SCAN+rVV10", "program": "dft", "energy_above_hull_meV_per_atom": 32, "magnetic_order": "none"}, "notes_on_the_results": {"notes": ["Every transition is moved up by 0.56 eV, which makes the least direct gap 2.59 eV, as in HSE06. The band gap in HSE06 is 2.52 eV, and without phonons nothing is absorbed between the two.", "The transition across r²SCAN+rVV10's least direct gap, at the zone-boundary point k = (1, 0, −0.5), is weak: its Kane energy 2|p|²/m is 0.23 eV, as a mean over polarisations. That is summed over the 2 transitions within about 0.03 eV of the lowest. The first transition at that point whose mean Kane energy is 1 eV or more lies 1.01 eV higher.", "Some polarisation reaches 1 per μm at 2.60 eV, and at 2.79 eV all of them do, a spread of 0.19 eV. The first polarisation lies at 26° from a and the last nearly perpendicular to the bc plane, 48° apart.", "Up to 10 eV, the mean ε₂, smoothed by 0.1 eV, has peaks of 4.2 at 4.3 eV, 4.3 at 5.3 eV, 6.2 at 6.6 eV and 6.8 at 7.2 eV.", "The mean index rises by 0.1947 from 656 to 486 nm, for an Abbe number of 6.4, which doesn't count, since the crystal absorbs at or near those wavelengths.", "Sunlight (AM1.5G) offers 6.0 mA/cm² above the band gap of 2.52 eV, of which a film 500 nm thick on a mirror, with no reflection at its front, absorbs 4.5 by direct transitions. With only the radiative loss of a perfect absorber with that gap, a film's efficiency would be 9.2%.", "Spin–orbit coupling, which is left out, narrows the band gap by 0.07 eV, and may move the onsets by as much.", "The remaining notes are on the crystal's structure and ground state.", "The crystal lies 32 meV per atom above another structure of this formula, one built by analogy with a form of K₄As₂Se₅, in space group P2_1/c."]}, "run_times": {"this_property": ["HSE06 single point with band energies (11 atoms, 30 k-points, bands at 7 k-points): 65 s on 16 vCPUs (Intel Xeon Platinum 8488C).", "r²SCAN+rVV10 single point with independent-particle optics (11 atoms, 48 k-points, 142 bands, k·p interpolation between the k-points): 3.1 min on 4 vCPUs (Intel Xeon).", "r²SCAN+rVV10 single point with independent-particle optics (11 atoms, 48 k-points, 1 k-point for the optics, 24 empty bands): 54 s on 4 vCPUs (Intel Xeon).", "Together these used 33 vCPU-minutes."]}}